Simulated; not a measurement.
{"formula": "Li5S2Cl", "space_group": "P2_1/c", "property": "spin–orbit splittings at the band edges", "method": {"name": "r²SCAN with spin–orbit coupling", "program": "dft", "known_error": "In our tests on 11 semiconductors with no atom heavier than tellurium, r²SCAN's split-off energies were typically 5% under the measured ones (in Carrier and Wei, arXiv:cond-mat/0403409), while its gaps are usually too narrow, and its spin splittings have had only one test against measurement (Sakano et al., arXiv:1205.3005)."}, "notes": ["The bands, and so the gap, were made self-consistent with spin–orbit coupling, with no atom moved.", "The crystal has an inversion, which with time reversal keeps every level twofold, so no band's spins are split.", "Coordinates of k are in the reciprocal axes of the conventional cell.", "The remaining notes are on the crystal's structure and ground state.", "The gap in r²SCAN is typically 20 to 30% too narrow, by our tests."], "structure": {"cell": {"a": 9.977, "b": 7.819, "c": 6.978, "beta": 105.88}, "sites": [["Li", "4e", 0.0171, 0.1312, 0.1933], ["Li", "4e", 0.2315, 0.1316, 0.652], ["Li", "4e", 0.2427, 0.6148, 0.6481], ["Li", "4e", 0.4063, 0.125, 0.0419], ["Li", "4e", 0.4252, 0.6277, 0.0556], ["S", "4e", 0.1519, 0.1249, 0.9441], ["S", "4e", 0.499, 0.1237, 0.7479], ["Cl", "4e", 0.1764, 0.6295, 0.9546]], "relaxed_in": "r²SCAN", "starting_structure": "a calculated one from the Alexandria database"}, "values": {"r²SCAN_gap_without_the_coupling_eV": 4.26, "r²SCAN_gap_with_the_coupling_eV": 4.25, "valence_top_at": "Γ", "conduction_bottom_at": "zone-boundary point k = (0.5, 0, 0)", "valence_spin_splitting_meV": 0, "valence_spin_splitting_coefficient_α_eV_Å": 0, "conduction_spin_splitting_meV": 0, "conduction_spin_splitting_coefficient_α_eV_Å": 0}, "ground_state": {"method": "r²SCAN", "program": "dft", "energy_above_hull_meV_per_atom": 43, "magnetic_order": "none"}, "notes_on_the_results": {"notes": ["Without the coupling, neither edge is a threefold level that lies clear of the other bands, so no split-off energy is given."]}, "run_times": {"this_property": ["r²SCAN+SOC single point with band energies (32 atoms, 24 k-points, with a search for the band edges over many further k-points): 20 s on 16 vCPUs (Intel Xeon)."]}}